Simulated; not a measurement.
{"formula": "Ag2Au3Ge", "space_group": "P2_1/m", "property": "electric field gradients and quadrupole couplings", "method": {"name": "r²SCAN", "program": "dft", "known_error": "These runs use's own PAW data, which differ from the ground state's."}, "notes": ["The gradients are for atoms at rest. Vzz is the tensor's principal value of largest size. A coupling is the size of eQVzz/h, for the isotope's tabulated quadrupole moment Q (Stone, IAEA, INDC(NDS)-0833, 2021). A site's number counts its element's sites in the structure's order.", "Spin–orbit coupling is left out, which can move the gradients at and beside Au. In our tests it moved some heavy elements' by next to nothing, and Bi's in Bi₂Se₃ by over half."], "caution": "Some of these results are doubtful; see the notes after them.", "structure": {"cell": {"a": 5.777, "b": 4.588, "c": 7.984, "beta": 90.89}, "sites": [["Ag", "2e", 0.1262, 0.25, 0.4406], ["Ag", "2e", 0.8732, 0.25, 0.1065], ["Au", "2e", 0.3616, 0.25, 0.0778], ["Au", "2e", 0.6248, 0.25, 0.4143], ["Au", "2e", 0.8784, 0.25, 0.7585], ["Ge", "2e", 0.4168, 0.25, 0.7513]], "relaxed_in": "r²SCAN", "starting_structure": "a calculated one from the Alexandria database"}, "values": {"sites": {"Ag1": {"Vzz_1e21_V_per_m2": -1.84, "asymmetry": 0.68}, "Ag2": {"Vzz_1e21_V_per_m2": 2.45, "asymmetry": 0.27}, "Au1": {"Vzz_1e21_V_per_m2": -4.17, "asymmetry": 0.52, "Vzz_axis": "at 53° to its shortest bond (to Ge)", "isotope": "197Au", "quadrupole_coupling_size_MHz": 55.1, "highest_NQR_line_MHz": 28.8}, "Au2": {"Vzz_1e21_V_per_m2": 2.3, "asymmetry": 0.04, "Vzz_axis": "towards a neighbouring Ag", "isotope": "197Au", "quadrupole_coupling_size_MHz": 30.4, "highest_NQR_line_MHz": 15.2}, "Au3": {"Vzz_1e21_V_per_m2": 10.6, "asymmetry": 0.16, "Vzz_axis": "towards a neighbouring Ge", "isotope": "197Au", "quadrupole_coupling_size_MHz": 140, "highest_NQR_line_MHz": 70.3}, "Ge": {"Vzz_1e21_V_per_m2": 4.36, "asymmetry": 0.13, "isotope": "73Ge", "quadrupole_coupling_size_MHz": 20.7, "highest_NQR_line_MHz": 3.44}}}, "ground_state": {"method": "r²SCAN", "program": "dft", "energy_above_hull_meV_per_atom": 78, "magnetic_order": "none"}, "notes_on_the_results": {"notes": ["At Au1, a coarser mesh of k-points changes the gradient by 16%.", "At Au2, a coarser mesh of k-points changes the gradient by 20%.", "At Au3, a coarser mesh of k-points changes the gradient by 5%.", "By Löwdin's projections in the DFT code, Au1's d orbitals hold 9.73 electrons, and dxy + dx²−y² − (dxz + dyz)/2 − dz² is −0.02, with z along the axis of Vzz; Au2's d orbitals hold 9.70 electrons, and dxy + dx²−y² − (dxz + dyz)/2 − dz² is −0.01, with z along the axis of Vzz; Au3's d orbitals hold 9.75 electrons, and dxy + dx²−y² − (dxz + dyz)/2 − dz² is +0.06, with z along the axis of Vzz. These counts move charge from anions to cations, so they compare only between sites with like neighbours, and to about 0.03 electron. A positive imbalance makes Vzz more positive, but uneven p orbitals, which aren't counted, often outweigh it.", "The gradient at Au1, Au2 and Au3 is less sure than the known error says. Those of linear gold(I) were 11 to 38% too small, and those of square-planar gold(III) up to 1.9 mm/s off, most of all where the measured one is near zero.", "At Ag1, Ag2 and Ge, a coarser mesh of k-points may change the gradient by up to a quarter, or by 0.04 × 10²¹ V/m² where it is small."]}, "run_times": {"this_property": ["r²SCAN single point with electric field gradients (12 atoms, 864 k-points): 37 s on 16 vCPUs (Intel Xeon).", "r²SCAN single point with electric field gradients on a coarser k-mesh as a check (12 atoms, 420 k-points): 1.9 min on 4 vCPUs (Intel Xeon).", "r²SCAN single point (12 atoms, 420 k-points): 24 s on 16 vCPUs (AMD EPYC).", "Together these used 24 vCPU-minutes."]}}